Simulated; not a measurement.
{"formula": "YbC2", "space_group": "I4/mmm", "property": "relaxed structure and formation energy", "method": {"name": "r²SCAN", "program": "our DFT code", "known_error": "On alloys and other crystals with few anions or none in our tests, it missed measured formation enthalpies by 0.05 eV per atom and volumes by 1.5% on average."}, "notes": ["A learned potential took the relaxation's first steps, and DFT finished it. No distortion of lower symmetry was looked for, except any that an order of spins or orbitals brings, so the crystal may be unstable against one.", "The hull is built from a list of measured and predicted phases of these elements, in the same method. Most of those were relaxed by a learned potential and then loosely by DFT, which in a few left the potential's cell as it was.", "The formation energy is relative to fcc Yb and graphite.", "r²SCAN binds trivalent Yb too weakly, by about 0.6 eV for each Yb atom beyond its usual error, and divalent YbCl₂ by 0.4, in our tests against measurement. It also puts Yb's filled 4f levels too high, which narrows the gap of a compound of divalent Yb or closes it."], "caution": "Some of these results are doubtful; see the notes after them.", "values": {"formation_energy_eV_per_atom": -0.286, "energy_above_hull_meV_per_atom": 3, "cohesive_energy_eV_per_atom": 6.04, "band_gap_eV": 0.0, "states_at_fermi_level_per_eV_per_atom": null, "unenhanced_sommerfeld_coefficient_mJ_per_K2_per_mol_of_atoms": null, "density_g_per_cm3": 7.81, "volume_Å3_per_atom": 13.96, "magnetic_order": "ferromagnetic", "kind_of_order_is_decided_in_this_method": false, "net_moment_μB_per_formula_unit": 0.24, "formation_energy_with_spin_orbit_eV_per_atom": -0.31, "band_gap_with_spin_orbit_eV": 0.0, "states_at_fermi_level_with_spin_orbit_per_eV_per_atom": null, "dimensions_of_bonding": 3, "is_polar": false, "nearest_neighbours_Å": {"C–C": 1.27, "Yb–C": 2.45}, "neighbours": {"Yb": "10 C (2 at 2.45 and 8 at 2.68 Å)", "C": "1 C at 1.27 Å and 5 Yb (1 at 2.45 and 4 at 2.68 Å)"}, "shortest_distances_of_other_pairs_Å": {"Yb–Yb": 3.68}, "lowest_mixture_of_other_formulas": [{"formula": "Yb2C3", "space_group": "P2_1/c", "share_of_atoms": 0.833, "formation_energy_eV_per_atom": -0.347, "structure_is_by_analogy": true}, {"formula": "C", "share_of_atoms": 0.167}], "energy_above_that_mixture_meV_per_atom": 3}, "measured": ["Measured: density 8.097 g/cm³ (X-ray).", "Measured: density 8.1 g/cm³.", "Measured: formation enthalpy -17.9 kcal/mol (298.15 K)."], "structure": {"cell": {"a": 3.682, "c": 6.177}, "sites": [["Yb", "2a", 0, 0, 0], ["C", "4e", 0, 0, 0.397]], "relaxed_in": "r²SCAN", "before_relaxation": {"source": "a calculated one from the Materials Project", "space_group": "I4/mmm", "cell": {"a": 3.816, "c": 6.428}, "sites": [["Yb", "2a", 0, 0, 0], ["C", "4e", 0, 0, 0.4019]]}}, "notes_on_the_results": {"notes": ["The values with spin–orbit coupling rest on a further run, with no atom moved and the spins started along c. All the others leave it out. In our tests on six compounds, our DFT code and VASP differed by 0.01 eV per atom on average in the coupling's effect on the formation energy. The states vary steeply with energy near the Fermi level, so their average can be far from the density at that level itself.", "Through its 10 C, Yb shares faces with 4 Yb, and edges with 12 Yb.", "Another structure of this formula, one built by analogy with a form of CaC₂, in space group Cmcm, lies 7 meV per atom above the crystal.", "The relaxed crystal is itself among the listed phases, one from the Materials Project, and the Materials Project or the COD lists a sample in its space group.", "The magnetic order is undecided, since the lowest states are too close to rank with confidence. DFT often gives a metal weak moments that the real one lacks, so this one's may not be real.", "Spin–orbit coupling takes its largest spin moment from 0.28 to 0.17 μB.", "No value is given for the states at the Fermi level or the Sommerfeld coefficient, since the states vary too steeply with energy there for an average to describe them."]}, "run_times": {"relaxation_and_ground_state": ["Our DFT code, r²SCAN single point, 6 runs: from 4 s (3 atoms, 1,024 k-points, light settings) to 3.2 min (6 atoms, 512 k-points, spin-polarised, light settings) on 4 vCPUs (AMD EPYC), summing to 5.7 min.", "Our DFT code, r²SCAN single point (6 atoms, 2,744 k-points, spin-polarised): 26 s on 16 vCPUs (AMD EPYC).", "Our DFT code, r²SCAN relaxation (3 atoms, 800 k-points, spin-polarised, 6 steps): 49 s on 4 vCPUs (AMD EPYC).", "Our DFT code, r²SCAN relaxation (3 atoms, 5,488 k-points, spin-polarised, 6 steps): 49 s on 16 vCPUs (AMD EPYC).", "Our DFT code, r²SCAN single point with band energies (3 atoms, 5,488 k-points, bands at 463 k-points, spin-polarised): 20 s on 16 vCPUs (AMD EPYC).", "Our DFT code, r²SCAN single point with density of states (3 atoms, 3,456 k-points, spin-polarised): 34 s on 4 vCPUs (AMD EPYC).", "Our DFT code, r²SCAN+SOC single point with density of states (3 atoms, 3,456 k-points): 41 s on 16 vCPUs (AMD EPYC).", "Together these used 65 vCPU-minutes."]}}